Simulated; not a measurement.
{"formula": "MgTa2Pt9", "space_group": "P4/mmm", "property": "Bader charges", "method": {"name": "r²SCAN, with Bader's analysis of the density", "program": "our DFT code", "known_error": "In our tests on over 100 crystals, our DFT code's and VASP's mean charges of an element differed by 0.01 e in the median, and by about 0.3 e at most, in perchlorates, where our DFT code's match a calculation with all the electrons."}, "notes": ["Sites are numbered by element in the order of the structure's list, and are given only where an element's atoms differ by 0.05 e or more.", "A Bader charge is not an oxidation state: in a salt it's usually smaller, and in an alloy it also counts how the atoms share the space.", "Our own script averages the atoms' charges, and gives any maximum of the density on a bond between two like atoms of a non-metal or metalloid to those atoms.", "Electrons between the atoms, as in an electride, count as an atom's unless the density has a maximum there.", "The values leave out spin–orbit coupling."], "structure": {"cell": {"a": 3.966, "c": 11.842}, "sites": [["Mg", "1a", 0, 0, 0], ["Ta", "2g", 0, 0, 0.3255], ["Pt", "1c", 0.5, 0.5, 0], ["Pt", "2e", 0, 0.5, 0.5], ["Pt", "2h", 0.5, 0.5, 0.336], ["Pt", "4i", 0, 0.5, 0.1715]], "relaxed_in": "r²SCAN", "starting_structure": "a calculated one from the Alexandria database"}, "values": {"mean_charges_e": {"Mg": 1.65, "Ta": 1.87, "Pt": -0.6}, "charges_of_unlike_sites_e": {"Pt1": -0.67, "Pt2": -0.56, "Pt3": -0.57, "Pt4": -0.61}, "mean_basin_volumes_Å3": {"Mg": 5.2, "Ta": 11.6, "Pt": 17.5}}, "ground_state": {"method": "r²SCAN", "program": "our DFT code", "energy_above_hull_meV_per_atom": 16, "magnetic_order": "none"}, "run_times": {"this_property": ["Our DFT code, r²SCAN single point with Bader charges (12 atoms, 486 k-points): 36 s on 4 vCPUs (AMD EPYC)."]}}